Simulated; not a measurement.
{"formula": "LaHO", "space_group": "P4/nmm", "property": "Bader charges", "method": {"name": "r²SCAN, with Bader's analysis of the density", "program": "our DFT code", "known_error": "In our tests on over 100 crystals, our DFT code's and VASP's mean charges of an element differed by 0.01 e in the median, and by about 0.3 e at most, in perchlorates, where our DFT code's match a calculation with all the electrons."}, "notes": ["A Bader charge is not an oxidation state: in a salt it's usually smaller, and in an alloy it also counts how the atoms share the space.", "Our own script averages the atoms' charges, and gives any maximum of the density on a bond between two like atoms of a non-metal or metalloid to those atoms.", "The remaining notes are on the crystal's structure and ground state.", "The gap in r²SCAN is typically 20 to 30% too narrow, by our tests."], "structure": {"origin_choice": 2, "cell": {"a": 8.074, "c": 5.713}, "sites": [["La", "2a", 0.75, 0.25, 0], ["La", "2c", 0.25, 0.25, 0.0581], ["La", "4e", 0, 0, 0.5], ["O", "8i", 0.25, 0.5139, 0.2588], ["H", "8i", 0.25, 0.0189, 0.7572]], "relaxed_in": "r²SCAN", "starting_structure": "a calculated one from the Materials Project"}, "values": {"mean_charges_e": {"La": 2.05, "O": -1.38, "H": -0.67}, "mean_basin_volumes_Å3": {"La": 19.8, "O": 16.0, "H": 10.7}}, "ground_state": {"method": "r²SCAN", "program": "our DFT code", "energy_above_hull_meV_per_atom": 0, "magnetic_order": "none"}, "run_times": {"this_property": ["Our DFT code, r²SCAN single point with Bader charges (24 atoms, 175 k-points): 9 s on 16 vCPUs (AMD EPYC)."]}}